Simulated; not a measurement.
{"formula": "La3Al4Si6", "space_group": "P-3m1", "property": "plasma frequency and Fermi velocity", "method": {"name": "r²SCAN", "program": "The DFT code and BoltzTraP2 26.3.1", "known_error": "In our tests on 28 metals, its plasma frequencies missed the measured ones by 13% in the median and were mostly too high, most of all in the magnets Fe and FeSn, at 1.7 and 2.6 times the measured."}, "notes": ["BoltzTraP2 interpolated the bands from 624 irreducible k-points. The sums over the Fermi surface are at 300 K, without spin–orbit coupling. The plasma frequency is Drude's, unscreened. All electrons are taken to have one mean free path λ, which isn't calculated. Correlations that make electrons heavier are left out."], "values": {"plasma_frequency_eV": 3.75, "rms_fermi_velocity_1e5_m_per_s": 6.03, "resistivity_times_mean_free_path_1e-16_ohm_m2": 22.7, "lowest_plasma_frequency_eV": 1.1, "highest_plasma_frequency_eV": 4.52, "resistivity_times_mean_free_path_along_best_axis_1e-16_ohm_m2": 15.8, "resistivity_times_mean_free_path_along_worst_axis_1e-16_ohm_m2": 176}, "structure": {"cell": {"a": 4.193, "c": 18.582}, "sites": [["La", "1a", 0, 0, 0], ["La", "2c", 0, 0, 0.3868], ["Al", "2d", "1/3", "2/3", 0.1406], ["Al", "2d", "1/3", "2/3", 0.7587], ["Si", "2d", "1/3", "2/3", 0.2775], ["Si", "2d", "1/3", "2/3", 0.503], ["Si", "2d", "1/3", "2/3", 0.8955]], "relaxed_in": "r²SCAN", "starting_structure": "a calculated one from the Materials Project"}, "ground_state": {"method": "r²SCAN", "program": "dft", "energy_above_hull_meV_per_atom": 1, "magnetic_order": "none"}, "notes_on_the_results": {"notes": ["The plasma frequency is 4.52 eV in the ab plane and 1.10 along c, with a root mean square of 3.75. On their own k-mesh, these sums have 0.32 states per eV and atom at the Fermi level.", "The resistivity times λ is 15.8 × 10⁻¹⁶ Ω m² in the ab plane and 176 along c, with a harmonic mean of 22.7."]}, "run_times": {"this_property": ["r²SCAN single point with band energies, 7 runs (13 atoms, 225 k-points): from 9 s (bands at 38 k-points) to 25 s (bands at 320 k-points) on 16 vCPUs (AMD EPYC), summing to 2.1 min.", "BoltzTraP2, band interpolation and Boltzmann transport, 4 runs (13 atoms): from 4 s (5 bands, 236 irreducible k-points) to 6 s (5 bands, 624 irreducible k-points) on 4 vCPUs (AMD EPYC), summing to 20 s.", "Together these used 36 vCPU-minutes."]}}